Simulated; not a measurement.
{"formula": "Rb4AtBr3", "space_group": "Cmmm", "property": "refractive index and optical absorption", "method": {"name": "r²SCAN+rVV10 by independent particles, moved to HSE06's gap, without excitons, local fields, phonons or spin–orbit coupling", "program": "dft", "known_error": "In our tests on 54 crystals with direct gaps over 1.2 eV, it missed the refractive index measured below the gap by 3% on average, while Abbe numbers were about a quarter too high, and absorption near the edge was often only half the measured."}, "notes": ["If p, d or f levels of At form a band edge, spin–orbit coupling mixes them, which can shrink the spread between polarisations.", "The onsets rest on HSE06's gap, which is too narrow in such halides, and leave out excitons, which lower a real edge and so take back part of that error. In our tests on five, that gap lay from 1.5 eV under the measured edge of absorption to 0.3 above it.", "The remaining notes are on the crystal's structure and ground state.", "Nearly all the compounds of At from which the hull is built are copies of like elements' compounds, so a missing competing phase is likelier than usual.", "Spin–orbit coupling, left out unless a result names it, is strong in At. In our r²SCAN tests it raised four astatides' formation energies by 0.2 eV per At atom, lowered KAtF₄'s by as much, and narrowed the astatides' gaps by up to 0.9 eV.", "The gap in r²SCAN+rVV10 is typically 20 to 30% too narrow, by our tests.", "With spin–orbit coupling a gap in r²SCAN+rVV10 is usually too narrow, so it needn't be nearer the real one than the gap without."], "caution": "Some of these results are doubtful; see the notes after them.", "structure": {"cell": {"a": 9.919, "b": 14.025, "c": 4.956}, "sites": [["Rb", "4g", 0.2336, 0, 0], ["Rb", "4j", 0, 0.2422, 0.5], ["At", "2c", 0.5, 0, 0.5], ["Br", "2d", 0, 0, 0.5], ["Br", "4e", 0.25, 0.25, 0]], "relaxed_in": "r²SCAN+rVV10", "starting_structure": "a guess, made by putting other elements into another crystal's structure, with its cell estimated from like compounds, by learned potentials and a fit to DFT's volumes"}, "values": {"refractive_index_at_long_wavelengths": 1.66, "electronic_permittivity": 2.75, "refractive_index_at_589_nm": 1.69, "birefringence_at_long_wavelengths": 0.002, "birefringence_at_589_nm": 0.002, "abbe_number": 30, "onset_of_direct_absorption_at_1_per_μm_eV": 4.67, "onset_above_band_gap_eV": 0.24, "onset_of_direct_absorption_at_10_per_μm_eV": 5.68, "direct_absorption_at_589_nm_per_μm": 0, "efficiency_of_an_ideal_solar_cell_0.5_μm_thick_by_direct_absorption_percent": 0.0}, "ground_state": {"method": "r²SCAN+rVV10", "program": "dft", "energy_above_hull_meV_per_atom": 17, "magnetic_order": "none"}, "notes_on_the_results": {"notes": ["Every transition is moved up by 0.51 eV, which makes the least direct gap 4.43 eV, as in HSE06. That is also its band gap.", "The transition across r²SCAN+rVV10's least direct gap, at Γ, is allowed: its Kane energy 2|p|²/m is 1.16 eV, as a mean over polarisations (0.00 along a, 0.00 along b and 3.5 along c).", "Some polarisation reaches 1 per μm at 4.46 eV, and at 4.73 eV all of them do, a spread of 0.27 eV. By axis, it is first reached at 4.73 eV along a, 4.70 eV along b and 4.46 eV along c.", "Up to 11 eV, the mean ε₂, smoothed by 0.1 eV, has peaks of 3.6 at 7.1 eV, 3.1 at 9.0 eV and 3.3 at 10.1 eV.", "Spin–orbit coupling, which is left out, narrows the least direct gap by 0.71 eV, and may move the onsets by as much."]}, "run_times": {"this_property": ["HSE06 single point (8 atoms, 16 k-points): 13 s on 16 vCPUs (Intel Xeon).", "r²SCAN+rVV10 single point with independent-particle optics, 2 runs (8 atoms, 54 k-points): 36 s (1 k-point for the optics, 26 empty bands) and 3.7 min (58 empty bands, k·p interpolation between the k-points) on 4 vCPUs (Intel Xeon).", "Together these used 21 vCPU-minutes."]}}